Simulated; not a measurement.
{"formula": "Mn2Pd5Zn", "space_group": "Pbam", "property": "plasma frequency and Fermi velocity", "method": {"name": "r²SCAN", "program": "The DFT code and BoltzTraP2 26.3.1", "known_error": "In our tests on 28 metals, its plasma frequencies missed the measured ones by 13% in the median and were mostly too high, most of all in the magnets Fe and FeSn, at 1.7 and 2.6 times the measured."}, "notes": ["BoltzTraP2 interpolated the bands from 2699 irreducible k-points. The sums over the Fermi surface are at 300 K, without spin–orbit coupling. The plasma frequency is Drude's, unscreened. All electrons are taken to have one mean free path λ, which isn't calculated. Correlations that make electrons heavier are left out.", "These are the figures of the magnetic order that is given, and can change much with that order.", "The remaining notes are on the crystal's structure and ground state.", "r²SCAN can give a metal moments that are too large, or that the real one lacks, and can choose the wrong order."], "values": {"plasma_frequency_eV": 4.63, "rms_fermi_velocity_1e5_m_per_s": 7.16, "resistivity_times_mean_free_path_1e-16_ohm_m2": 17.3, "lowest_plasma_frequency_eV": 4.29, "highest_plasma_frequency_eV": 4.89, "resistivity_times_mean_free_path_along_best_axis_1e-16_ohm_m2": 15.5, "resistivity_times_mean_free_path_along_worst_axis_1e-16_ohm_m2": 19.5, "spin_polarisation_of_current_percent": 30}, "structure": {"cell": {"a": 5.419, "b": 10.694, "c": 4.035}, "sites": [["Mn", "4g", 0.1942, 0.1355, 0], ["Pd", "2b", 0, 0, 0.5], ["Pd", "4g", 0.1981, 0.3883, 0], ["Pd", "4h", 0.0633, 0.743, 0.5], ["Zn", "2d", 0, 0.5, 0.5]], "relaxed_in": "r²SCAN", "starting_structure": "a calculated one from the Alexandria database"}, "ground_state": {"method": "r²SCAN", "program": "dft", "energy_above_hull_meV_per_atom": 0, "magnetic_order": "ferromagnetic"}, "notes_on_the_results": {"notes": ["The plasma frequency is 4.89 eV along a, 4.69 along b and 4.29 along c, with a root mean square of 4.63.", "The resistivity times λ is 15.5 × 10⁻¹⁶ Ω m² along a, 17.3 along b and 19.5 along c, with a harmonic mean of 17.3.", "The mean plasma frequency is 3.73 eV for the majority spin and 2.74 eV for the minority spin, which add in squares. In these sums the two spins have 0.11 and 0.12 states per eV and atom, with root-mean-square velocities of 8.35 and 5.87 × 10⁵ m/s. With one relaxation time, the current's spin polarisation is 30%, in favour of the majority spin."]}, "run_times": {"this_property": ["r²SCAN single point with band energies, 26 runs (16 atoms, 378 k-points, spin-polarised): from 32 s (bands at 270 k-points) to 1.9 min (bands at 160 k-points) on 16 vCPUs, summing to 31 min.", "BoltzTraP2, band interpolation and Boltzmann transport, 5 runs (16 atoms, 16 bands): from 10 s (165 irreducible k-points) to 79 s (2,699 irreducible k-points) on 4 vCPUs (AMD EPYC), summing to 2.4 min.", "Together these used 8.5 vCPU-hours."]}}